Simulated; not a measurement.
{"step": "CH3C(O)CHCCCH* + O* → CH2C(O)CHCCCH* + OH*", "face": "Rh(100)", "about": "Part of a network of reactions for the thermal atomic layer deposition of Rh on itself. The slab was cut from the crystal at rev-vdW-DF2's lattice (a = 3.811 Å), and is 7.6 Å thick, with its lowest 60% of atoms held. In rev-vdW-DF2 its surface energy is 14% above that of the lowest face that was tried, (111). In rev-vdW-DF2's tests of this slab with Cl, CO and an adatom, a finer k-mesh than the energies' moved an energy of adsorption by up to 0.01 eV (0.6%), a wider cell (where the site was the same) by 0.007 eV (0.4%), and more held layers by 0.02 eV (1.1%), where the percentages are of those energies' mean size.", "method": "Plane-wave PAW DFT in our DFT code. rev-vdW-DF2 made the structures and vibrations, from starts that learned potentials proposed, and r²SCAN+rVV10, optB88-vdW and RPBE are single points on those structures. optB88-vdW is close kin to rev-vdW-DF2, so their agreement shows little, and RPBE has no dispersion, so it binds large fragments too weakly. A star marks what is adsorbed. Each fragment is alone in its cell on a clean face, where a film that grows is crowded and rough. Energies are electronic, with no zero-point energy unless they say so. The slab is Rh80, with its lowest 48 atoms held, in a cell of 1.16 nm² by 25 Å, with a dipole correction. Its k-mesh is 2×2 shifted for structures and 3×3 for energies, which are extrapolated from a Gaussian smearing of 0.2 eV. Each energy had a search for lower electronic states. rev-vdW-DF2's also tested for a magnet, and the other methods have spin only where it found one. Wavenumbers are with the slab held still, so by the reduced mass the stretch of a bond to one of its atoms is too low, by up to about half where that atom is much the lighter. Reactants and products are each at their lowest found, and apart, from runs that aren't among those timed here. Atoms count as bonded within 1.22 times the sum of their covalent radii plus 0.1 Å, and hollows of different stacking aren't told apart.", "search": "The learned potential PET-MAD began 18 scans and 40 guesses with the bonds half made, and refined the lowest, which it also tried at 24 other places. Another learned potential climbed from 32 copies of the lowest tops. DFT tried 2 of the lowest paths, and a lower one may exist. Moves between sites and conformers are taken to be faster than the step. One calculator jumped between all these structures, which is the likely cause of any warning on its trajectory's energy.", "known_errors": ["Against 15 barriers of small molecules on Ru, Rh, Ir and NiAl, derived from measurements (three are those of functionals that match molecular beams, one of them RPBE), the mean absolute error was 0.41 eV (46% of the mean size) in rev-vdW-DF2, 0.50 (55%) in r²SCAN+rVV10, 0.35 (39%) in optB88-vdW and 0.16 (18%) in RPBE. On average rev-vdW-DF2 put the 7 from the gas 0.56 eV (77%) too low, the 5 splittings on the surface 0.29 eV (31%) too low and the 3 recombinations 0.28 eV (22%) too high. In rev-vdW-DF2, 29 differences between them of over 0.2 eV (0.87 on average) were 58% off, and 86% had the right sign. So rev-vdW-DF2 missed our pass mark (0.2 eV and 25%, with differences under 50% off and 85% right in sign). RPBE met it. Trends between faces are barely tested. No measured case had a halogen, a precursor or a large ligand, or was on Mo or a silicide.", "A random 162 steps were searched again on PET-MAD alone, about three times as hard and from another seed. In rev-vdW-DF2 its top was over 0.1 eV lower (about 14% of a typical barrier) in 24, and that much higher in 11. Only 10 of the lower ones were converged saddles that lead to the products, and those were at most 0.5 eV lower.", "As a test of the program alone, VASP made r²SCAN+rVV10 single points on the same structures for 1099 steps of smaller fragments without spin. Its barriers differed from our DFT code's by a mean 0.004 eV (0.6% of their mean size), and by at most 0.03."], "outcome": "The top is a saddle that was converged on DFT's forces, with a negative curvature along its mode. DFT relaxations from its two sides gave the structures before and after it. Those could stop at 0.05 eV/Å, so either may be a shelf and no true minimum.", "top_above_the_reactants_eV": {"rev-vdW-DF2": 0.84, "r²SCAN+rVV10": 0.89, "optB88-vdW": 0.94, "RPBE": 0.97, "range": "0.13 eV, 14% of their mean size (0.10 eV without RPBE)"}, "reaction_energy_eV": {"rev-vdW-DF2": -0.21, "r²SCAN+rVV10": -0.26, "optB88-vdW": -0.18, "RPBE": -0.17, "range": "0.09 eV, 44% of their mean size (0.08 eV without RPBE)", "signs": "agree"}, "rates": {"about": "By transition-state theory, at kT/h over the highest in free energy of the top and the two sides, with no tunnelling, diffusion or count of equivalent paths. Where two fragments meet, a constant is per site, and is to be multiplied by both coverages. The adsorbate's atoms vibrate harmonically on a rigid slab, with imaginary modes and those under 50 cm⁻¹ raised to that, which understates the entropy of what is loosely bound.", "°C": [200, 300, 400], "forward": {"rev-vdW-DF2_zero_point_change_to_the_top_eV": -0.13, "rev-vdW-DF2_prefactor_over_the_top_at_300_°C_per_s": "8.1e+11", "log10_rate_constant_per_s": {"rev-vdW-DF2": [4.3, 5.7, 6.6], "r²SCAN+rVV10": [3.9, 5.3, 6.3], "optB88-vdW": [3.3, 4.8, 5.9], "RPBE": [3.0, 4.5, 5.6], "range": [1.3, 1.2, 1.0], "range_without_RPBE": [1.0, 0.9, 0.7]}}, "backward": {"rev-vdW-DF2_zero_point_change_to_the_top_eV": -0.16, "rev-vdW-DF2_prefactor_over_the_top_at_300_°C_per_s": "3.3e+12", "log10_rate_constant_per_s": {"rev-vdW-DF2": [2.9, 4.6, 5.8], "r²SCAN+rVV10": [1.9, 3.8, 5.1], "optB88-vdW": [2.3, 4.1, 5.4], "RPBE": [2.0, 3.8, 5.2], "range": [1.0, 0.8, 0.7], "range_without_RPBE": [1.0, 0.8, 0.7]}}}, "in_rev-vdW-DF2": {"apart": {"CH3C(O)CHCCCH*": "C to 2 Rh (×3); C to 1 Rh (×2); O to 1 Rh", "O*": "O to 4 Rh", "CH2C(O)CHCCCH*": "C to 2 Rh (×3); C to 1 Rh (×3); O to 1 Rh", "OH*": "O to 2 Rh"}, "along_the_path": {"before": {"eV_against_the_top_on_the_structures_mesh": -0.65, "parting_C8–H11_Å": 1.1, "forming_H11–O13_Å": 3.12, "bonded": "C to 2 Rh (×3); C to 1 Rh (×2); O to 1 Rh; O to 2 Rh"}, "top": {"eV_against_the_top_on_the_structures_mesh": 0.0, "parting_C8–H11_Å": 1.42, "forming_H11–O13_Å": 1.41, "bonded": "C to 2 Rh (×3); C to 1 Rh (×3); H to 1 Rh; O to 1 Rh; O to 2 Rh"}, "after": {"eV_against_the_top_on_the_structures_mesh": -0.95, "parting_C8–H11_Å": 2.41, "forming_H11–O13_Å": 0.98, "bonded": "C to 2 Rh (×3); C to 1 Rh (×3); O to 1 Rh; O to 2 Rh"}}, "at_the_top": {"bonds_to_the_slab_Å": {"C1–Rh(s)": [2.09, 2.09], "C3–Rh(s)": [2.15, 2.15], "C4–Rh(s)": [2.01, 2.12], "C5–Rh(s)": [2.19], "C7–Rh(s)": [2.17], "C8–Rh(s)": [2.27], "H11–Rh(s)": [1.98], "O12–Rh(s)": [2.02], "O13–Rh(s)": [1.95, 1.97]}, "own_bonds_Å": {"C1–C3": 1.35, "C3–C4": 1.39, "C4–C5": 1.43, "C5–C7": 1.48, "C7–C8": 1.47, "C7–O12": 1.33}, "bader_charge_e": -1.4, "bader_charges_e": {"C1": -0.15, "C3": -0.27, "C4": -0.13, "C5": -0.05, "C7": 0.61, "C8": -0.17, "O12": -1.0, "O13": -0.82}, "work_function_eV": {"clean": 5.37, "with_it": 4.86}, "d_band_centre_of_the_bonded_atoms_when_clean_eV": -1.69, "largest_move_of_a_slab_atom_Å": 0.18, "wavenumbers_cm-1": "1411i 112 146 226 243 285 315 326 336 351 369 382 402 435 463 510 535 553 587 626 680 770 795 852 866 908 941 1116 1144 1197 1269 1279 1354 1393 1608 2975 3022 3066 3118", "structure_Å": "C1 0.00 0.00 1.69; H2 0.67 0.02 2.54; C3 -1.33 0.01 1.47; C4 -2.72 0.07 1.49; C5 -3.71 -0.78 2.07; H6 -3.42 -1.56 2.77; C7 -5.15 -0.41 2.04; C8 -6.14 -1.42 2.42; H9 -5.75 -2.22 3.06; H10 -7.08 -0.99 2.80; H11 -6.66 -2.44 1.58; O12 -5.49 0.87 2.00; O13 -7.12 -3.77 1.43; Rh(s) -0.34 -1.37 0.14; Rh(s) -0.34 1.36 0.13; Rh(s) -3.12 -1.45 0.07; Rh(s) -3.08 1.42 0.04; Rh(s) -5.79 -1.35 0.18; Rh(s) -5.78 1.38 0.07; Rh(s) -8.52 -4.03 0.10; Rh(s) -5.73 -4.09 0.07"}}, "run_times": ["a search for a fragment's poses with the learned potential PET-MAD (92 atoms): 866 s on 16 vCPUs (Intel Xeon).", "a search for a step's saddles with the learned potential PET-MAD (93 atoms): 2,026 s on 16 vCPUs (AMD EPYC).", "rev-vdW-DF2 search for a saddle and its ends in our DFT code, with the learned potential PET-MAD choosing the steps (93 atoms): 3,359 s on 16 vCPUs (Intel Xeon).", "rev-vdW-DF2 relaxation of a slab in our DFT code (80 atoms): 67 s on 16 vCPUs (Intel Xeon).", "rev-vdW-DF2 single point on a slab in our DFT code, with a search for lower electronic states, 3 runs (80 to 93 atoms): 36 to 957 s each on 16 vCPUs (AMD EPYC, Intel Xeon).", "r²SCAN+rVV10 single point on a slab in our DFT code, with a search for lower electronic states, 2 runs (80 to 93 atoms): 157 to 212 s each on 16 vCPUs (AMD EPYC).", "optB88-vdW single point on a slab in our DFT code, with a search for lower electronic states, 2 runs (80 to 93 atoms): 63 to 129 s each on 16 vCPUs (AMD EPYC, Intel Xeon).", "RPBE single point on a slab in our DFT code, with a search for lower electronic states, 2 runs (80 to 93 atoms): 50 to 153 s each on 16 vCPUs (AMD EPYC, Intel Xeon).", "searches for saddles and their ends with a learned potential, and not DFT (93 atoms): 18 s on one shared H100.", "rev-vdW-DF2 force constants of an adsorbate by finite differences in our DFT code, 3 runs (93 atoms): 453 to 1,563 s each on 16 vCPUs (AMD EPYC, Intel Xeon)."]}